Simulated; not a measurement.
{"formula": "Ag3Ni3TeO8", "space_group": "C2/m", "property": "plasma frequency and Fermi velocity", "method": {"name": "r²SCAN+U (U = 2.4 eV on Ni)", "program": "The DFT code and BoltzTraP2 26.3.1", "known_error": "In our tests on 28 metals, its plasma frequencies missed the measured ones by 13% in the median and were mostly too high, most of all in the magnets Fe and FeSn, at 1.7 and 2.6 times the measured."}, "notes": ["BoltzTraP2 interpolated the bands from 300 irreducible k-points. The sums over the Fermi surface are at 300 K, without spin–orbit coupling. The plasma frequency is Drude's, unscreened. All electrons are taken to have one mean free path λ, which isn't calculated. Correlations that make electrons heavier are left out.", "These figures depend on the U, and this method can leave a real Mott insulator metallic.", "These are the figures of the magnetic order that is given, and can change much with that order.", "The remaining notes are on the crystal's structure and ground state.", "r²SCAN+U can choose the wrong magnetic order, or give one to a crystal that really has none."], "caution": "The crystal's structure or ground state is in some doubt; see the notes after the results.", "structure": {"cell": {"a": 10.393, "b": 6.054, "c": 7.296, "beta": 121.8}, "sites": [["Ag", "2a", 0, 0, 0], ["Ag", "4e", 0.25, 0.25, 0], ["Ni", "2c", 0, 0, 0.5], ["Ni", "4f", 0.25, 0.25, 0.5], ["Te", "2d", 0, 0.5, 0.5], ["O", "4i", 0.1098, 0, 0.3374], ["O", "4i", 0.406, 0, 0.6648], ["O", "8j", 0.1409, 0.2612, 0.6672]], "relaxed_in": "r²SCAN+U (U = 2.4 eV on Ni)", "starting_structure": "a calculated one from the Alexandria database"}, "values": {"plasma_frequency_eV": 1.6, "rms_fermi_velocity_1e5_m_per_s": 2.41, "resistivity_times_mean_free_path_1e-16_ohm_m2": 47.3, "lowest_plasma_frequency_eV": 1.52, "highest_plasma_frequency_eV": 1.67, "resistivity_times_mean_free_path_along_best_axis_1e-16_ohm_m2": 44.0, "resistivity_times_mean_free_path_along_worst_axis_1e-16_ohm_m2": 52.5, "spin_polarisation_of_current_percent": 42}, "ground_state": {"method": "r²SCAN+U", "program": "dft", "energy_above_hull_meV_per_atom": 24, "magnetic_order": "ferrimagnetic", "kind_of_order_is_decided_in_this_method": false}, "notes_on_the_results": {"notes": ["The plasma frequency is 1.67 eV at 12° from a, 1.61 along b and 1.52 at 12° from the normal to the ab plane, with a root mean square of 1.60.", "The resistivity times λ is 44.0 × 10⁻¹⁶ Ω m² along [10−1], 46.0 along b and 52.5 at 22° from the normal to the ab plane, with a harmonic mean of 47.3.", "The mean plasma frequency is 1.35 eV for the majority spin and 0.87 eV for the minority spin, which add in squares. In these sums the two spins have 0.15 and 0.07 states per eV and atom, with root-mean-square velocities of 2.48 and 2.26 × 10⁵ m/s. With one relaxation time, the current's spin polarisation is 42%, in favour of the majority spin.", "The remaining notes are on the crystal's structure and ground state.", "The magnetic order is undecided, since the lowest states are too close to rank with confidence.", "The ground state's Fermi level lies about 0.4 eV below a gap of about 1.0 eV, with 1 hole between them for every 15 atoms.", "The crystal comes out as a metal with its U, which suits insulators: a U favours moments, and an order of charges or orbitals that would open a gap can be missed."]}, "run_times": {"this_property": ["r²SCAN+U single point with band energies, 3 runs (15 atoms, 8×8×8 k-mesh, spin-polarised): from 46 s (bands at 116 k-points) to 61 s (bands at 320 k-points) on 16 vCPUs (AMD EPYC), summing to 2.7 min.", "BoltzTraP2, band interpolation and Boltzmann transport, 2 runs (15 atoms, 6 bands): 4 s (116 irreducible k-points) and 4 s (300 irreducible k-points) on 4 vCPUs (AMD EPYC).", "Together these used 44 vCPU-minutes."]}}